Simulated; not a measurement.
{"formula": "RbAg2CrCl8", "space_group": "P-1", "property": "effective masses", "method": {"name": "r²SCAN+U+rVV10 without spin–orbit coupling or phonons, as the bare bands' conductivity masses, averaged over each edge's carriers at 300 K", "program": "The DFT code and BoltzTraP2 26.3.1"}, "notes": ["A carrier's mass is the harmonic mean over directions.", "The distance to the next band is the least at one k-point, among the states within 0.1 eV of the edge.", "The moments are held in their order, which a real crystal may have lost at 300 K. Another order, even of nearly the same energy, can halve or double a heavy mass.", "Values are capped at 50 mₑ. A heavier mass is only rough, and the interpolation's noise can make it far too light.", "These masses can depend strongly on the U, and with the same U two codes differed by a quarter in one of our tests. Real carriers in such a crystal may hop as small polarons, which are left out.", "The remaining notes are on the crystal's structure and ground state.", "r²SCAN+U+rVV10 can choose the wrong magnetic order, or give one to a crystal that really has none."], "caution": "Some of these results are doubtful; see the notes after them.", "values": {"electron_mass_mₑ": 12, "electron_masses_by_direction_mₑ": {"at 18° from the normal to the ab plane": 6.6, "at 20° from [1−10]": 13, "at 28° from [101]": "over 50"}, "electron_density_of_states_mass_mₑ": 11, "effective_density_of_conduction_states_at_300_K_per_cm3": 9.1e+20, "distance_to_the_next_conduction_band_of_its_spin_eV": 0.12, "hole_mass_mₑ": 4.1, "hole_masses_by_direction_mₑ": {"at 12° from [10−1]": 1.8, "at 13° from the normal to the ac plane": 6.2, "at 20° from [101]": 49}, "hole_density_of_states_mass_mₑ": 6.8, "effective_density_of_valence_states_at_300_K_per_cm3": 4.4e+20, "distance_to_the_next_valence_band_of_its_spin_eV": 0.13}, "structure": {"cell": {"a": 6.199, "b": 6.424, "c": 8.181, "alpha": 72.77, "beta": 83.53, "gamma": 88.07}, "sites": [["Rb", "1a", 0, 0, 0], ["Ag", "2i", 0.4227, 0.4915, 0.2183], ["Cr", "1g", 0, 0.5, 0.5], ["Cl", "2i", 0.1121, 0.5119, 0.7634], ["Cl", "2i", 0.2579, 0.226, 0.4843], ["Cl", "2i", 0.2622, 0.7647, 0.3507], ["Cl", "2i", 0.4965, 0.2214, 0.0608]], "relaxed_in": "r²SCAN+U+rVV10 (U = 1 eV on Cr)", "starting_structure": "a calculated one from the Alexandria database"}, "ground_state": {"method": "r²SCAN+U+rVV10", "program": "dft", "energy_above_hull_meV_per_atom": 55, "magnetic_order": "antiferromagnetic"}, "notes_on_the_results": {"notes": ["Electrons: 6.57 mₑ at 18° from the normal to the ab plane, 12.6 at 20° from [1−10] and 72 at 28° from [101], with a harmonic mean of 12.2. Their density-of-states mass, with all bands and valleys, is 11.0 mₑ. At the edge's own wavevector, the next band of its spin lies 0.30 eV higher. Among the states within 0.1 eV of the edge, that vertical distance falls to about 0.12 eV.", "The gap of these bands, 0.43 eV, is well under HSE06's, 1.40, but HSE06 can overstate the gaps of such compounds, so either may be the nearer.", "The real crystal may be a metal, without these band edges.", "The magnetic cell is twice as large as the crystal's primitive cell. That folds the bands, so the next band can be the same one, brought from another wavevector.", "The remaining notes are on the crystal's structure and ground state.", "The crystal has moments on Ag, which has no U, and in our tests on such compounds the gap in r²SCAN+U+rVV10 was typically a third of HSE06's."], "on_the_method": {"known_error": "We have no test on magnets or on bands as narrow as its electrons' and holes', whose masses depend strongly on the functional and the U, and whose real carriers often hop as small polarons."}}, "run_times": {"this_property": ["r²SCAN+U+rVV10 single point with band energies, 6 runs (24 atoms, 72 k-points, spin-polarised): from 38 s (bands at 2 k-points) to 3.8 min (bands at 320 k-points) on 16 vCPUs (Intel Xeon), summing to 14 min.", "BoltzTraP2, band interpolation and Boltzmann transport (24 atoms, 12 bands, 422 irreducible k-points): 5 s on 4 vCPUs (AMD EPYC).", "Together these used 3.6 vCPU-hours."]}}